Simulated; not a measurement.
{"formula": "CrPt2Au", "space_group": "P4/mmm", "property": "relaxed structure and formation energy", "method": {"name": "r²SCAN", "program": "dft", "known_error": "On magnetic metals in our tests, it missed measured formation enthalpies by 0.08 eV per atom and volumes by 2% on average. Its competing phases and elements may have used any of our builds. Put on one zero, their energies agreed within 0.13 meV per atom in nine of ten, but about one magnetic run in fifty ended in another state."}, "notes": ["A learned potential took the relaxation's first steps, and DFT finished it. No distortion of lower symmetry was looked for, except any that an order of spins or orbitals brings, so the crystal may be unstable against one.", "The values with spin–orbit coupling rest on a further run, with no atom moved and the spins started along c. All the others leave it out.", "The hull is built from a list of measured and predicted phases of these elements, in the same method. Most of those were relaxed by a learned potential and then loosely by DFT, which in a few left the potential's cell as it was.", "In our tests the cohesive energies of 22 transition metals missed by 0.4 eV per atom on average, and a compound carries its elements' errors in proportion.", "The states at the Fermi level are averaged over about 0.1 eV.", "The formation energy is relative to antiferromagnetic bcc Cr, fcc Pt and fcc Au.", "Our list of phases has no other structure of this formula, so none was compared.", "r²SCAN puts the magnetic metals Cr, Fe and Co too low in energy beside many of their compounds, so one that has been made can seem unstable, most of all where that element is among its competing phases. In our tests, the formation energies of CoSb, Co₂P, Zr₂Co, HfCo₂, FeGe, FeSi and Cr₃Si lay about 0.1 to 0.2 eV per atom above measured ones, but those of Pt's alloys with Cr or Fe (CrPt₃, FePt, FePt₃ and Fe₃Pt) lay about as far below.", "r²SCAN can give a metal moments that are too large, or that the real one lacks, and can choose the wrong order."], "structure": {"cell": {"a": 3.97, "c": 3.92}, "sites": [["Cr", "1a", 0, 0, 0], ["Pt", "2e", 0, 0.5, 0.5], ["Au", "1c", 0.5, 0.5, 0]], "relaxed_in": "r²SCAN", "before_relaxation": {"source": "a calculated one from the Alexandria database", "space_group": "P4/mmm", "cell": {"a": 4.002, "c": 3.935}, "sites": [["Cr", "1a", 0, 0, 0], ["Pt", "2e", 0, 0.5, 0.5], ["Au", "1c", 0.5, 0.5, 0]]}}, "values": {"formation_energy_eV_per_atom": -0.222, "energy_above_hull_meV_per_atom": 87, "cohesive_energy_eV_per_atom": 4.79, "band_gap_eV": 0.0, "states_at_fermi_level_per_eV_per_atom": 0.56, "unenhanced_sommerfeld_coefficient_mJ_per_K2_per_mol_of_atoms": 1.32, "density_g_per_cm3": 17.18, "volume_Å3_per_atom": 15.45, "magnetic_order": "ferromagnetic", "kind_of_order_is_decided_in_this_method": true, "net_moment_μB_per_formula_unit": 3.38, "formation_energy_with_spin_orbit_eV_per_atom": -0.219, "band_gap_with_spin_orbit_eV": 0.0, "states_at_fermi_level_with_spin_orbit_per_eV_per_atom": 0.6, "dimensions_of_bonding": 3, "is_polar": false, "nearest_neighbours_Å": {"Cr–Pt": 2.79, "Pt–Au": 2.79}, "neighbours": {"Cr": "8 Pt at 2.79 Å and 4 Au at 2.81 Å [cuboctahedron]", "Pt": "4 Cr at 2.79 Å, 4 Au at 2.79 Å and 4 Pt at 2.81 Å [cuboctahedron]", "Au": "8 Pt at 2.79 Å and 4 Cr at 2.81 Å [cuboctahedron]"}, "shortest_distances_of_other_pairs_Å": {"Cr–Cr": 3.92, "Au–Au": 3.92}, "lowest_mixture_of_other_formulas": [{"formula": "CrPt2", "space_group": "I4/mmm", "share_of_atoms": 0.75, "formation_energy_eV_per_atom": -0.413, "structure_is_from": "our own calculations"}, {"formula": "Au", "share_of_atoms": 0.25}], "energy_above_that_mixture_meV_per_atom": 87}, "run_times": {"relaxation_and_ground_state": ["The learned potential PET-OMat, first guess at the structure, which DFT may not use (4 atoms): 8 s on 4 vCPUs (Intel Xeon).", "r²SCAN single point, 11 runs (spin-polarised): from 7 s (4 atoms, 128 k-points) to 29 s (8 atoms, 9×9×9 k-mesh) on 4 vCPUs (Intel Xeon), summing to 3.2 min.", "r²SCAN single point, 2 runs (16 atoms, spin-polarised): 11 s (192 k-points, light settings) and 46 s (864 k-points) on 16 vCPUs (AMD EPYC).", "r²SCAN relaxation (4 atoms, 588 k-points, spin-polarised, 4 steps): 16 s on 4 vCPUs (Intel Xeon).", "r²SCAN relaxation, 6 runs (spin-polarised): from 11 s (8 atoms, 7×7×7 k-mesh, 6 steps) to 43 s (16 atoms, 160 k-points, 5 steps) on 16 vCPUs, summing to 1.8 min.", "r²SCAN single point with band energies (4 atoms, 3,456 k-points, bands at 307 k-points, spin-polarised): 23 s on 16 vCPUs (Intel Xeon).", "r²SCAN single point with density of states (4 atoms, 2,304 k-points, spin-polarised): 36 s on 4 vCPUs (Intel Xeon).", "r²SCAN+SOC single point with density of states (4 atoms, 2,304 k-points): 31 s on 16 vCPUs (Intel Xeon).", "Together these used 75 vCPU-minutes."]}}